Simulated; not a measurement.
{"formula": "LaMg2PtGe", "space_group": "I4mm", "property": "orbital make-up of the electronic states", "method": {"name": "r²SCAN, with Löwdin's projections of the states", "program": "our DFT code", "known_error": "In our tests on 61 crystals, our DFT code and VASP agreed within 0.05 eV on a centre and 1 point on a share nine times in ten, but another choice of orbitals often changes a share by 10 to 60% of itself, and typically moves a centre by 0.1 eV, or by 0.3 for an early metal's d and 0.7 for a metal's p."}, "notes": ["Our DFT code projects the states on free atoms' orbitals, made orthogonal by Löwdin's method, and our own script averages over energy, so counts and shares are approximate.", "A shell's centre is the mean energy of the middle 80% of its filled states, over all its element's atoms, and its marks are the means around their 10% and 90% points. Its count includes its share of the bonds, so a formally empty shell has one too.", "Energies are from the Fermi level, and states are counted down to −12 eV, or −17 for La 5d, Ge 4s and Ge 4p. A shell may have gaps between its marks, so its centre is a mean and needn't be a level. Weight in a distant band can pull a mark far out, and the centre too.", "Densities of states are of both spins, and are converged to about 5%, except beside narrow peaks and in dips. Those at the Fermi level are averaged over about 0.1 eV, so beside a steep edge they take in its tail.", "The rest of the states lies in shells that aren't named, such as most elements' outer s, or in no orbital, as between the atoms. Most metals' empty p shells aren't projected on, so their neighbours' counts and shares take in part of that weight.", "The d shell of La is wide enough to take in part of the neighbours' states, so its weight in the filled states and at the Fermi level can be too high.", "The f shell of La is empty in the free atom, so its count is mixed in from other states, and its weight in the filled states and at the Fermi level depends much on the projection.", "These states are calculated without spin–orbit coupling, which would split Pt 5d."], "values": {"filled_shells": {"La 5d": {"electrons_per_atom": 2.1, "centre_eV": -2.34, "lower_mark_eV": -6.3, "upper_mark_eV": -0.4}, "La 4f": {"electrons_per_atom": 0.2, "centre_eV": -1.63, "lower_mark_eV": -4.0, "upper_mark_eV": -0.3}, "Pt 5d": {"electrons_per_atom": 9.3, "centre_eV": -3.24, "lower_mark_eV": -3.9, "upper_mark_eV": -2.1}, "Ge 4s": {"electrons_per_atom": 1.5, "centre_eV": -8.4, "lower_mark_eV": -9.1, "upper_mark_eV": -3.8}, "Ge 4p": {"electrons_per_atom": 3.6, "centre_eV": -2.15, "lower_mark_eV": -4.5, "upper_mark_eV": -0.6}}, "states_at_the_fermi_level_per_eV_per_atom": 0.35, "mean_states_per_eV_per_atom_in_ranges_from_the_fermi_level": {"−1.5 to 0 eV": 0.54, "−0.3 to 0 eV": 0.36, "0 to 0.3 eV": 0.37, "0 to 1.5 eV": 0.44}, "shares_at_the_fermi_level_percent": {"La 5d": 32, "Ge 4p": 19, "Pt 5d": 9, "La 4f": 4, "Ge 4s": 1, "the rest": 36}, "states_at_the_fermi_level_per_eV_per_atom_of_its_element": {"La 5d": 0.56, "La 4f": 0.068, "Pt 5d": 0.15, "Ge 4s": 0.024, "Ge 4p": 0.33}}, "structure": {"cell": {"a": 4.291, "c": 11.852}, "sites": [["La", "2a", 0, 0, 0], ["Mg", "4b", 0, 0.5, 0.2447], ["Pt", "2a", 0, 0, 0.381], ["Ge", "2a", 0, 0, 0.5949]], "relaxed_in": "r²SCAN", "starting_structure": "a calculated one from the Open Quantum Materials Database"}, "ground_state": {"method": "r²SCAN", "program": "our DFT code", "energy_above_hull_meV_per_atom": 0, "magnetic_order": "none"}, "notes_on_the_results": {"notes": ["Within 1.5 eV of the Fermi level the density of states, per eV and atom and averaged over about 0.1 eV, is highest (0.69) at −0.65 eV. Within 1.5 eV of the Fermi level it is lowest (0.35) at +0.95 eV."]}, "run_times": {"this_property": ["Our DFT code, r²SCAN single point with density of states (5 atoms, 9×9×9 k-mesh, 16×16×16 k-mesh for the density of states): 49 s on 4 vCPUs (AMD EPYC)."]}}